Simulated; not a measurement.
{"formula": "La2Ni4SbP3", "space_group": "P-4m2", "property": "plasma frequency and Fermi velocity", "method": {"name": "r²SCAN", "program": "The DFT code and BoltzTraP2 26.3.1", "known_error": "In our tests on 28 metals, its plasma frequencies missed the measured ones by 13% in the median and were mostly too high, most of all in the magnets Fe and FeSn, at 1.7 and 2.6 times the measured."}, "notes": ["BoltzTraP2 interpolated the bands from 2023 irreducible k-points. The sums over the Fermi surface are at 300 K, without spin–orbit coupling. The plasma frequency is Drude's, unscreened. All electrons are taken to have one mean free path λ, which isn't calculated. Correlations that make electrons heavier are left out."], "values": {"plasma_frequency_eV": 3.32, "rms_fermi_velocity_1e5_m_per_s": 4.15, "resistivity_times_mean_free_path_1e-16_ohm_m2": 20.0, "lowest_plasma_frequency_eV": 2.63, "highest_plasma_frequency_eV": 3.62, "resistivity_times_mean_free_path_along_best_axis_1e-16_ohm_m2": 16.2, "resistivity_times_mean_free_path_along_worst_axis_1e-16_ohm_m2": 38.0}, "structure": {"cell": {"a": 4.169, "c": 9.539}, "sites": [["La", "2g", 0, 0.5, 0.233], ["Ni", "1a", 0, 0, 0], ["Ni", "1b", 0.5, 0.5, 0], ["Ni", "2g", 0, 0.5, 0.6351], ["Sb", "1c", 0.5, 0.5, 0.5], ["P", "1d", 0, 0, 0.5], ["P", "2g", 0, 0.5, 0.8782]], "relaxed_in": "r²SCAN", "starting_structure": "a calculated one from the Alexandria database"}, "ground_state": {"method": "r²SCAN", "program": "dft", "energy_above_hull_meV_per_atom": 125, "magnetic_order": "none"}, "notes_on_the_results": {"notes": ["The plasma frequency is 3.62 eV in the ab plane and 2.63 along c, with a root mean square of 3.32. On their own k-mesh, these sums have 0.41 states per eV and atom at the Fermi level.", "The resistivity times λ is 16.2 × 10⁻¹⁶ Ω m² in the ab plane and 38.0 along c, with a harmonic mean of 20.0."]}, "run_times": {"this_property": ["r²SCAN single point with band energies (10 atoms, 256 k-points, bands at 56 k-points): 35 s on 4 vCPUs (Intel Xeon).", "r²SCAN single point with band energies, 9 runs (10 atoms, 256 k-points): from 19 s (bands at 312 k-points) to 50 s (bands at 320 k-points) on 16 vCPUs (Intel Xeon), summing to 5.0 min.", "BoltzTraP2, band interpolation and Boltzmann transport, 5 runs (10 atoms): from 3 s (5 bands, 56 irreducible k-points) to 28 s (6 bands, 2,023 irreducible k-points) on 4 vCPUs (AMD EPYC), summing to 44 s.", "Together these used 85 vCPU-minutes."]}}